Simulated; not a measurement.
{"formula": "Li3AgHg", "space_group": "C2/c", "property": "relaxed structure and formation energy", "method": {"name": "r²SCAN", "program": "our DFT code", "known_error": "On alloys and other crystals with few anions or none in our tests, it missed measured formation enthalpies by 0.05 eV per atom and volumes by 1.5% on average. Its competing phases and elements may have used any of our builds. Put on one zero, their energies agreed within 0.13 meV per atom in nine of ten, but about one magnetic run in fifty ended in another state."}, "notes": ["The values with spin–orbit coupling rest on a further run, with no atom moved. All the others leave it out. In our tests on six compounds, our DFT code and VASP differed by 0.01 eV per atom on average in the coupling's effect on the formation energy.", "The hull is built from a list of measured and predicted phases of these elements, in the same method. Most of those were relaxed by a learned potential and then loosely by DFT, which in a few left the potential's cell as it was.", "In our tests the cohesive energies of 22 transition metals missed by 0.4 eV per atom on average, and a compound carries its elements' errors in proportion.", "The states at the Fermi level are averaged over about 0.1 eV.", "A label such as Li1 counts that element's sites, in the structure's order.", "The formation energy is relative to bcc Li, fcc Ag and solid Hg.", "Our list of phases has no other structure of this formula, so none was compared."], "values": {"formation_energy_eV_per_atom": -0.249, "energy_above_hull_meV_per_atom": 15, "cohesive_energy_eV_per_atom": 1.86, "band_gap_eV": 0.0, "states_at_fermi_level_per_eV_per_atom": 0.3, "unenhanced_sommerfeld_coefficient_mJ_per_K2_per_mol_of_atoms": 0.71, "density_g_per_cm3": 6.53, "volume_Å3_per_atom": 16.74, "magnetic_order": "none", "formation_energy_with_spin_orbit_eV_per_atom": -0.27, "band_gap_with_spin_orbit_eV": 0.0, "states_at_fermi_level_with_spin_orbit_per_eV_per_atom": 0.31, "dimensions_of_bonding": 3, "is_polar": false, "nearest_neighbours_Å": {"Li–Hg": 2.77, "Li–Ag": 2.78}, "neighbours": {"Li1": "2 Hg at 2.78 Å, 3 Ag (2 at 2.80 and 1 at 2.99 Å) and 7 Li at 2.87 to 3.03 Å [cuboctahedron]", "Li2": "4 Ag at 2.83 Å, 4 Hg (2 at 2.84 and 2 at 2.85 Å) and 4 Li (1 at 2.90, 1 at 2.91 and 2 at 3.03 Å) [cuboctahedron]", "Li3": "3 Hg (2 at 2.77 and 1 at 2.98 Å), 2 Ag at 2.78 Å and 7 Li at 2.88 to 3.03 Å [cuboctahedron]", "Ag": "9 Li at 2.78 to 2.99 Å and 3 Hg (1 at 3.01 and 2 at 3.03 Å) [cuboctahedron]", "Hg": "9 Li at 2.77 to 2.98 Å and 3 Ag (1 at 3.01 and 2 at 3.03 Å) [cuboctahedron]"}, "lowest_mixture_of_other_formulas": [{"formula": "Li2Hg", "space_group": "Cmcm", "share_of_atoms": 0.6, "formation_energy_eV_per_atom": -0.327, "structure_is_from": "Alexandria"}, {"formula": "LiAg", "space_group": "I4_1/amd", "share_of_atoms": 0.4, "formation_energy_eV_per_atom": -0.17, "structure_is_from": "Alexandria"}], "energy_above_that_mixture_meV_per_atom": 15}, "structure": {"cell": {"a": 4.811, "b": 14.777, "c": 4.813, "beta": 101.91}, "sites": [["Li", "4e", 0, 0.0529, 0.25], ["Li", "4e", 0, 0.2495, 0.25], ["Li", "4e", 0, 0.4456, 0.25], ["Ag", "4e", 0, 0.8506, 0.25], ["Hg", "4e", 0, 0.6472, 0.25]], "relaxed_in": "r²SCAN", "before_relaxation": {"source": "a calculated one from the Alexandria database", "space_group": "C2/c", "cell": {"a": 4.768, "b": 15.054, "c": 4.788, "beta": 97.35}, "sites": [["Li", "4e", 0, 0.052, 0.25], ["Li", "4e", 0, 0.2499, 0.25], ["Li", "4e", 0, 0.4467, 0.25], ["Ag", "4e", 0, 0.8523, 0.25], ["Hg", "4e", 0, 0.6464, 0.25]]}}, "notes_on_the_results": {"notes": ["DFT reaches this structure both by itself and after a learned potential has taken the relaxation's first steps. No distortion of lower symmetry was looked for, except any that an order of spins or orbitals brings, so the crystal may be unstable against one.", "The relaxed crystal is itself among the listed phases, one from Alexandria.", "No lower state came from starting with parallel spins."]}, "run_times": {"relaxation_and_ground_state": ["The learned potential PET-MAD, first guess at the structure, which DFT may not use (10 atoms): 15 s on 4 vCPUs (Intel Xeon).", "Our DFT code, r²SCAN single point, 3 runs (10 atoms): from 14 s (216 k-points, light settings) to 21 s (60 k-points, spin-polarised) on 4 vCPUs (Intel Xeon), summing to 53 s.", "Our DFT code, r²SCAN single point, 3 runs (10 atoms): from 9 s (216 k-points, spin-polarised, light settings) to 11 s (512 k-points) on 16 vCPUs (Intel Xeon), summing to 31 s.", "Our DFT code, r²SCAN relaxation, 3 runs (10 atoms): from 8 s (108 k-points, 7 steps) to 23 s (512 k-points, 5 steps) on 16 vCPUs (Intel Xeon), summing to 50 s.", "Our DFT code, r²SCAN single point with band energies (10 atoms, 280 k-points, bands at 414 k-points): 9 s on 16 vCPUs (Intel Xeon).", "Our DFT code, r²SCAN single point with density of states (10 atoms, 100 k-points, 800-point k-mesh for the density of states): 10 s on 16 vCPUs (Intel Xeon).", "Our DFT code, r²SCAN+SOC single point with density of states (10 atoms, 100 k-points, 800-point k-mesh for the density of states): 28 s on 16 vCPUs (Intel Xeon).", "Together these used 39 vCPU-minutes."]}}